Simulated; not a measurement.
{"subject": "GaSb with S on 1.56% of the Sb sites (2.7×10²⁰ cm⁻³)", "series": ["Dopants on 1.56% of the Sb sites of GaSb (2.7×10²⁰ cm⁻³)", "S on Sb in GaSb"], "host": {"name": "GaSb", "space_group": "F-43m", "conventional_vectors_ang": {"a": [0.0, 0.0, -6.105], "b": [0.0, 6.105, 0.0], "c": [6.105, 0.0, 0.0]}, "about": "Its lattice was relaxed beforehand in our DFT code, with r²SCAN+rVV10.", "conduction_edge_at": "Γ", "valence_edge_at": "Γ"}, "cell": {"about": "One neutral dopant in a periodic cell with the undoped lattice, so the dopants form an ordered array, all of them substitutional, with no pairs, clusters or compensating defects. It doesn't show whether so much can be dissolved, or how much of it would be active in a real sample. In particular, one neutral dopant can't form a negative DX centre by taking another's electron.", "formula": "Ga64Sb63S", "nearest_dopants_apart_ang": 17.3, "vectors_ang": [[0.0, 12.209, 12.209], [12.209, 0.0, 12.209], [12.209, 12.209, 0.0]]}, "structure": {"method": "r²SCAN in VASP 6.6.1 (our patched build), on a k-mesh of 3×3×3, through Γ, with our own optimiser. PBEsol first relaxed 6 starts with no symmetry in a cell of 64 atoms: the dopant on its site, with its neighbours moved out or in, with a bond broken in either of two ways, and shaken. r²SCAN then relaxed the lowest few there, each with the symmetry that it nearly had, and the best once more with no symmetry and a bond stretched. The lowest, and up to three others that might be lower at this concentration, were then relaxed in this cell. A form with less symmetry is taken only if it's lower by about 0.03 eV. In r²SCAN, a dopant whose valence differs from the replaced atom's began with a moment, and unless one is given lost it, or was lower without it. A hybrid's own relaxation, which wasn't run, might trap a carrier that this leaves free.", "site": "Sb site, beside 4 Ga", "point_group": "-43m", "keeps_the_site's_symmetry": true, "dopant's_move_ang": 0.0, "bonds_ang": ["Ga 2.526", "Ga 2.526", "Ga 2.526", "Ga 2.526"], "the_replaced_atom's_bonds_ang": ["Ga 2.643", "Ga 2.643", "Ga 2.643", "Ga 2.643"], "atoms_near_the_dopant_ang": ["S 0.000 0.000 0.000", "Ga -1.458 1.458 1.458", "Ga -1.458 -1.458 -1.458", "Ga 1.458 1.458 -1.458", "Ga 1.458 -1.458 1.458"]}, "lattice_strain": {"no_result": "It's left out, as this cell's k-mesh is too coarse. "}, "bands": {"method": "Each method is a self-consistent run in VASP 6.6.1 (our patched build) on the structure above, with a Gaussian smearing of 0.08 eV and no spin–orbit coupling. Our own script unfolds its orbitals by projecting them on the host's Bloch states. A doped cell's band edge is where most of the weight of the host's edge state has gone, so the dopant's own states may lie in the gap beyond it. Where the dopant splits degenerate states, an edge or valley is the mean of those that fold onto one k-point of the cell. Changes are from the same cell with no dopant, and an edge's own shift is against the mean potential at the cores of the host's atoms beyond the dopant's neighbours. A share on an atom is that of the weight within all the atoms' spheres. Carriers count as free where over half of their orbital (or 35%, if that gives a whole number of them) lies on the host's few states nearest the edge, or nearly all on its nearest dozen, and the edge itself holds some. Two filled orbitals that share one such state evenly count as one. The plane waves reach 430 eV, with the PAW files Ga_d_GW, S_GW and Sb_GW. The undoped host's Fermi surface for that many carriers comes from fine k-meshes of its primitive cell, in the same method, at 0 K, and gives the rigid bands' values. The unfolded band's shift and slope at 2 pairs of k-points then give the values with the dopant, and those with the same carriers in a uniform background in its place. Those points lie away from the array's Bragg planes, on HSE06's surface for the nearest of 0.5, 1, 2 or 3 carriers in the cell. An ordered array also slows an orbital just by mixing in the host's states that it folds nearby, as a random alloy wouldn't. So the slope is divided by that which the same mixture of up to 14 of the nearest would have in the rigid bands. The Fermi level and the edges keep the array's repulsion between those states, except among nearly level ones, whose mean is taken. The optical mass is ne²/ε₀ωp², with ωp unscreened, so a measured plasma edge lies lower by about √ε∞. It has no enhancement by phonons. None of these functionals has the carriers' dynamical screening, which narrows a real doped crystal's gap, and only the hybrid has part of their exchange. The absorption edge is the lowest vertical transition that the carriers don't block, whether or not it's allowed, with no excitons or band tails. The band that holds no carriers is taken to shift as its edge does.", "known_error": "The masses missed our check against measured plasma energies: for 10 pairs of host and dopant, HSE06's median error was 32%, and the meta-GGAs' 19 to 34%. In HSE06, Mo in In₂O₃ got no mass, and counts as a miss. P in Ge was within 1%, Sn in In₂O₃ about 10% too light, C in GaAs 45% too heavy, and Nb in SrTiO₃ 65% too light. Two labs' masses for Al in ZnO themselves differ by a factor of 1.8. The rise of the absorption edge, or of the Fermi level over the valence edge, missed our check: for 10 donors in oxides and GaN, HSE06's was always above the measured one, by a median of 0.24 eV, or 82%, and the meta-GGAs' by 0.23 to 0.29 eV. It had the right order in 39 of the 41 pairs of one lab's samples that differ by over 0.05 eV. The gap's narrowing by carriers missed our check: for Si in β-Ga₂O₃ and Zn in GaAs, HSE06 gave only about 12% of that inferred from measurements, and the meta-GGAs about 5%. In our tests on F in ZnO and Al in Si, a cutoff of 620 eV with finer grids moved the meta-GGAs' change of gap, Fermi level and mass by at most 1%. For Al in 54 atoms of Si, a finer k-mesh moved HSE06's by 3%, 1% and under 1%. The array's shape matters. For 147 dopants in two shapes of cell, scaled to one concentration, r²SCAN's change of gap differed by a median of 0.012 eV (28% of it), and for one in ten by over 0.04 eV, or more than its own size. Between two shapes of cell, for 120 donors and acceptors in r²SCAN, the dopant's effect on the Fermi level differed by a median of 0.006 eV (2% of its depth), and for one in ten by over 0.04 eV (9%). Its effect on the mass differed by under 4% of the mass for nine in ten.", "r²SCAN, a meta-GGA": {"k_mesh": "3×3×3, through Γ", "spin": "It was run without spin.", "outcome": "Each dopant gives 1 free electron to the host's conduction band, or 2.7×10²⁰ cm⁻³.", "conduction_edge": {"note": "It isn't well defined, since the dopant spreads its weight over levels that lie well apart.", "split_between": [{"shift_eV": -0.311, "weight_percent": 45}, {"shift_eV": 0.09, "weight_percent": 47}]}, "valence_edge": {"shift_eV": -0.039, "weight_kept_percent": 97, "on_the_dopant_percent": 0.4}, "next_valleys": [{"band": "conduction", "at": "L", "from_the_edge_when_undoped_eV": 0.194, "change_eV": null}, {"band": "conduction", "at": "0.81 of the way from Γ to X", "from_the_edge_when_undoped_eV": 0.558, "change_eV": null}], "free_electrons": {"undoped_in_a_uniform_background": {"gap_change_eV": 0.0, "fermi_level_above_the_conduction_edge_eV": 0.422, "absorption_edge's_rise_eV": 0.437, "optical_mass_in_electron_masses": 0.151, "unscreened_plasma_energy_eV": 1.58}, "undoped_with_rigid_bands": {"fermi_level_above_the_conduction_edge_eV": 0.424, "absorption_edge's_rise_eV": 0.439, "optical_mass_in_electron_masses": 0.151, "unscreened_plasma_energy_eV": 1.58, "states_at_the_fermi_level_per_eV_cm3": 1.9e+21}, "rigid_bands'_change_with_spin_orbit_coupling": {"fermi_level's_depth_eV": -0.004, "optical_mass_percent": 1}}, "notes": ["We couldn't follow the unfolded band at the sampled k-points, where the dopant mixes strongly with it or another band crosses it, so it's given no Fermi level or mass."]}, "TASK, a meta-GGA made for band gaps": {"k_mesh": "3×3×3, through Γ", "spin": "It was run without spin.", "outcome": "Each dopant gives 1 free electron to the host's conduction band, or 2.7×10²⁰ cm⁻³.", "conduction_edge": {"note": "It isn't well defined, since the dopant spreads its weight over levels that lie well apart.", "split_between": [{"shift_eV": -0.318, "weight_percent": 47}, {"shift_eV": 0.095, "weight_percent": 46}]}, "valence_edge": {"shift_eV": -0.044, "weight_kept_percent": 97, "on_the_dopant_percent": 0.4}, "next_valleys": [{"band": "conduction", "at": "L", "from_the_edge_when_undoped_eV": 0.217, "change_eV": null}, {"band": "conduction", "at": "0.81 of the way from Γ to X", "from_the_edge_when_undoped_eV": 0.67, "change_eV": null}], "free_electrons": {"undoped_in_a_uniform_background": {"gap_change_eV": -0.001, "fermi_level_above_the_conduction_edge_eV": 0.427, "absorption_edge's_rise_eV": 0.448, "optical_mass_in_electron_masses": 0.158, "unscreened_plasma_energy_eV": 1.55}, "undoped_with_rigid_bands": {"fermi_level_above_the_conduction_edge_eV": 0.431, "absorption_edge's_rise_eV": 0.453, "optical_mass_in_electron_masses": 0.158, "unscreened_plasma_energy_eV": 1.55, "states_at_the_fermi_level_per_eV_cm3": 2e+21}}, "notes": ["We couldn't follow the unfolded band at the sampled k-points, where the dopant mixes strongly with it or another band crosses it, so it's given no Fermi level or mass."]}, "LAK, a meta-GGA made for gaps and bonding": {"k_mesh": "3×3×3, through Γ", "spin": "It was run without spin.", "outcome": "Each dopant gives 1 free electron to the host's conduction band, or 2.7×10²⁰ cm⁻³.", "conduction_edge": {"note": "It isn't well defined, since the dopant spreads its weight over levels that lie well apart.", "split_between": [{"shift_eV": -0.352, "weight_percent": 37}, {"shift_eV": 0.057, "weight_percent": 53}, {"shift_eV": 0.357, "weight_percent": 7}]}, "valence_edge": {"shift_eV": -0.039, "weight_kept_percent": 97, "on_the_dopant_percent": 0.4}, "next_valleys": [{"band": "conduction", "at": "L", "from_the_edge_when_undoped_eV": 0.129, "change_eV": null}, {"band": "conduction", "at": "0.81 of the way from Γ to X", "from_the_edge_when_undoped_eV": 0.464, "change_eV": null}], "free_electrons": {"undoped_in_a_uniform_background": {"gap_change_eV": -0.003, "fermi_level_above_the_conduction_edge_eV": 0.348, "absorption_edge's_rise_eV": 0.359, "optical_mass_in_electron_masses": 0.16, "unscreened_plasma_energy_eV": 1.54}, "undoped_with_rigid_bands": {"fermi_level_above_the_conduction_edge_eV": 0.349, "absorption_edge's_rise_eV": 0.363, "optical_mass_in_electron_masses": 0.16, "unscreened_plasma_energy_eV": 1.54, "states_at_the_fermi_level_per_eV_cm3": 2e+21}}, "notes": ["We couldn't follow the unfolded band at the sampled k-points, where the dopant mixes strongly with it or another band crosses it, so it's given no Fermi level or mass."]}, "no_result": {"HSE06": "It wasn't run in this cell."}}, "run_times": ["PBEsol relaxation of a doped cell in VASP, 6 runs (64 atoms): 132 to 244 s each on 16 vCPUs (AMD EPYC, Intel Xeon).", "r²SCAN relaxation of a doped cell in VASP, 3 runs (64 to 128 atoms): 1,071 to 5,335 s each on 32 vCPUs (AMD EPYC).", "r²SCAN bands of the doped cell in VASP (128 atoms): 6,093 s on 32 vCPUs (AMD EPYC).", "r²SCAN bands of the undoped cell in VASP (128 atoms): 4,865 s on 32 vCPUs (AMD EPYC).", "r²SCAN bands of the undoped cell with carriers in a uniform background in VASP (128 atoms): 7,520 s on 32 vCPUs (Intel Xeon).", "TASK bands of the doped cell in VASP (128 atoms): 2,907 s on 32 vCPUs (AMD EPYC).", "TASK bands of the undoped cell in VASP (128 atoms): 8,725 s on 32 vCPUs (AMD EPYC).", "TASK bands of the undoped cell with carriers in a uniform background in VASP (128 atoms): 9,955 s on 32 vCPUs (AMD EPYC).", "LAK bands of the doped cell in VASP (128 atoms): 5,492 s on 32 vCPUs (AMD EPYC).", "LAK bands of the undoped cell in VASP (128 atoms): 3,931 s on 32 vCPUs (Intel Xeon).", "LAK bands of the undoped cell with carriers in a uniform background in VASP (128 atoms): 3,638 s on 32 vCPUs (AMD EPYC).", "r²SCAN stress of the doped cell in VASP (128 atoms): 6,669 s on 60 vCPUs (Intel Xeon).", "r²SCAN stress of the undoped cell in VASP (128 atoms): 9,825 s on 60 vCPUs (Intel Xeon)."]}